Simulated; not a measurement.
{"formula": "Ac2UNpO8", "space_group": "P-1", "property": "relaxed structure and formation energy", "method": {"name": "r²SCAN", "program": "dft", "known_error": "On compounds of Pa to Cm in our tests, with or without rVV10, it missed over 50 measured formation enthalpies by 0.07 to 0.08 eV per atom and 147 volumes by 2.2% on average."}, "notes": ["A learned potential took the relaxation's first steps, and DFT finished it. No distortion of lower symmetry was looked for, except any that an order of spins or orbitals brings, so the crystal may be unstable against one.", "The values with spin–orbit coupling rest on a further run, with no atom moved and the spins started along c. All the others leave it out. With Pa to Cm we haven't tested the coupling's effect on the formation energy against measurement, and it can differ much between functionals and between programs.", "The hull is built from a list of measured and predicted phases of these elements, in the same method. Most of those were relaxed by a learned potential and then loosely by DFT, which in a few left the potential's cell as it was.", "In our tests the cohesive energies of Th to Cm missed by up to 1 eV per atom.", "A label such as O1 counts that element's sites, in the structure's order.", "Our list of phases has no other structure of this formula, so none was compared.", "A partly filled 5f shell has several states in r²SCAN, and a calculation can end in one that is up to 0.1 eV per atom above the lowest, with another gap and another ranking of the magnetic orders.", "The moments on uranium and neptunium are the spins alone, without the orbital moment, which opposes the spin and is usually as large or larger. The real moments on uranium and neptunium, and their order, may be quite different, or they may vanish.", "With spin–orbit coupling a gap in r²SCAN is usually too narrow, so it needn't be nearer the real one than the gap without.", "r²SCAN can choose the wrong magnetic order, or give one to a crystal that really has none."], "caution": "Some of these results are doubtful; see the notes after them.", "structure": {"cell": {"a": 3.995, "b": 5.75, "c": 7.984, "alpha": 85.36, "beta": 89.42, "gamma": 85.31}, "sites": [["Ac", "2i", 0.5004, 0.4995, 0.2498], ["U", "1a", 0, 0, 0], ["Np", "1b", 0, 0, 0.5], ["O", "2i", 0.0387, 0.2184, 0.2764], ["O", "2i", 0.0361, 0.2231, 0.7784], ["O", "2i", 0.4421, 0.7809, 0.4813], ["O", "2i", 0.4464, 0.778, 0.9816]], "relaxed_in": "r²SCAN", "before_relaxation": {"source": "a calculated one from the Alexandria database", "space_group": "P-1", "cell": {"a": 4.033, "b": 5.766, "c": 7.919, "alpha": 86.52, "beta": 89.55, "gamma": 85.04}, "sites": [["Ac", "2i", 0.4981, 0.4956, 0.2489], ["U", "1a", 0, 0, 0], ["Np", "1b", 0, 0, 0.5], ["O", "2i", 0.0375, 0.2184, 0.2612], ["O", "2i", 0.0408, 0.2244, 0.7804], ["O", "2i", 0.439, 0.7774, 0.4852], ["O", "2i", 0.4413, 0.7807, 0.9873]]}}, "values": {"formation_energy_eV_per_atom": -3.597, "energy_above_hull_meV_per_atom": 65, "cohesive_energy_eV_per_atom": 6.9, "band_gap_eV": 0.66, "gap_is_direct": false, "least_direct_gap_eV": 0.68, "density_g_per_cm3": 9.63, "volume_Å3_per_atom": 15.18, "magnetic_order": "ferromagnetic", "kind_of_order_is_decided_in_this_method": false, "net_moment_μB_per_formula_unit": 3.0, "formation_energy_with_spin_orbit_eV_per_atom": -3.614, "band_gap_with_spin_orbit_eV": 0.53, "dimensions_of_bonding": 3, "is_polar": false, "nearest_neighbours_Å": {"Np–O": 2.1, "U–O": 2.11, "Ac–O": 2.53}, "neighbours": {"Ac": "8 O at 2.53 to 2.58 Å [AcO₈ cube]", "U": "8 O (4 at 2.11 to 2.12 and 4 at 2.64 to 2.65 Å) [distorted UO₈ cube]", "Np": "8 O (4 at 2.10 to 2.11 and 4 at 2.66 to 2.67 Å) [distorted NpO₈ cube]", "O1": "1 Np at 2.11 Å, 2 Ac at 2.55 and 2.58 Å and 1 U at 2.64 Å", "O2": "1 U at 2.11 Å, 2 Ac at 2.54 and 2.57 Å and 1 Np at 2.67 Å", "O3": "2 Np at 2.10 and 2.66 Å and 2 Ac at 2.55 and 2.58 Å", "O4": "2 U at 2.12 and 2.65 Å and 2 Ac at 2.53 and 2.57 Å"}, "shortest_distances_of_other_pairs_Å": {"Ac–Np": 3.8, "Ac–U": 3.8, "Ac–Ac": 3.99, "U–Np": 3.99, "U–U": 4.0, "Np–Np": 4.0}, "lowest_mixture_of_other_formulas": [{"formula": "AcNpO4", "space_group": "C2/c", "share_of_atoms": 0.5, "formation_energy_eV_per_atom": -3.589, "structure_is_from": "our own calculations"}, {"formula": "AcUO4", "space_group": "P2_1/c", "share_of_atoms": 0.5, "formation_energy_eV_per_atom": -3.735, "structure_is_by_analogy": true}], "energy_above_that_mixture_meV_per_atom": 65}, "notes_on_the_results": {"notes": ["Through its 8 O, Ac shares edges with 4 Ac, 4 U and 4 Np. Through its 8 O, U shares edges with 8 Ac, 2 U and 2 Np. Through its 8 O, Np shares edges with 8 Ac, 2 U and 2 Np.", "The formation energy is relative to fcc Ac, α-U, α-Np and O₂ molecules.", "Actinium, uranium and neptunium have no stable isotopes, so this crystal is radioactive.", "The magnetic order is undecided, since the lowest states are too close to rank with confidence.", "The band gap is indirect, from a point near k = (0.13, 0.06, 0.5) to the zone-boundary point k = (0, 0.5, 0.5). Both edges of the gap belong to the majority spin. The least direct gap within one spin lies at the zone-boundary point k = (0, 0.5, 0.5). r²SCAN puts the filled 5f levels of uranium and neptunium too high and the empty ones too low, so the real gap may be much wider than r²SCAN's, as it was by 1.5 to 2 eV in our tests of three dioxides. Here k is in the reciprocal axes of the conventional cell.", "Spin–orbit coupling changes the gap by at most a third, and on average narrows the direct gaps by under a third of the least one, so the bands are taken not to be inverted by it."]}, "run_times": {"relaxation_and_ground_state": ["The learned potential PET-OMat, first guess at the structure, which DFT may not use (12 atoms): 7 s on 4 vCPUs (AMD EPYC).", "r²SCAN single point, 2 runs (12 atoms): 68 s (80 k-points, light settings) and 3.1 min (48 k-points, spin-polarised) on 4 vCPUs (Intel Xeon).", "r²SCAN single point, 31 runs (spin-polarised): from 30 s (12 atoms, 80 k-points, light settings) to 3.5 min (24 atoms, 120 k-points) on 16 vCPUs, summing to 47 min.", "r²SCAN relaxation (12 atoms, 210 k-points, spin-polarised, 11 steps): 14 min on 16 vCPUs (Intel Xeon).", "r²SCAN single point with band energies, 3 runs (12 atoms, spin-polarised): from 51 s (80 k-points, bands at 20 k-points) to 2.4 min (240 k-points, bands at 373 k-points) on 16 vCPUs (Intel Xeon), summing to 5.0 min.", "r²SCAN+SOC single point with band energies, 2 runs (12 atoms, 80 k-points): 5.1 min (bands at 20 k-points) and 11 min (with a search for the band edges over many further k-points) on 16 vCPUs (Intel Xeon).", "Together these used 22 vCPU-hours."]}}